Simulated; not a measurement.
{"series": "Ru(hfac)2(CO)2* → Ru(hfac)2(CO)* + CO* (hfac is hexafluoroacetylacetonate, C5HO2F6) on Ru(0001)", "what_changes": "the layer that covers the face", "about": "These values are gathered from the members' own records, and the series may have further members that aren't given here. A pair of members is compared in the methods that have both. The methods disagree on it if two put it in opposite orders, each by more than any stated margin, and it's otherwise too close to tell if one is within that margin. Signs are counted likewise. A percentage is null where the mean size is within the margin. Agreement between methods doesn't show that they're right.", "quantities": [{"quantity": "the top above the free molecule, in eV", "methods_and_checks": ["Plane-wave PAW DFT. rev-vdW-DF2 made the structures and vibrations, from starts that learned potentials proposed, and r²SCAN+rVV10, optB88-vdW and RPBE are single points on those structures. optB88-vdW is close kin to rev-vdW-DF2, so their agreement shows little. RPBE has no dispersion, so it binds large fragments too weakly, to the slab and to each other. A star marks what is adsorbed. Energies are electronic, with no zero-point energy unless they say so. PET-MAD ran with D3 dispersion. A covered cell keeps its whole layer, and no barrier to getting through that is counted. Against 15 barriers of small molecules on Ru, Rh, Ir and NiAl, derived from measurements (three are those of functionals that match molecular beams, one of them RPBE), the mean absolute error was 0.41 eV (46% of the mean size) in rev-vdW-DF2, 0.50 (55%) in r²SCAN+rVV10, 0.35 (39%) in optB88-vdW and 0.16 (18%) in RPBE. On average rev-vdW-DF2 put the 7 from the gas 0.56 eV (77%) too low, the 5 splittings on the surface 0.29 eV (31%) too low and the 3 recombinations 0.28 eV (22%) too high. In rev-vdW-DF2, 29 differences between them of over 0.2 eV (0.87 on average) were 58% off, and 86% had the right sign. So rev-vdW-DF2 missed our pass mark (0.2 eV and 25%, with differences under 50% off and 85% right in sign). RPBE met it. Trends between faces are barely tested. No measured case had a halogen, a precursor or a large ligand, or was on Mo or a silicide. That check is of clean faces. Among spectators only two values were checked, water's binding among O on Ru and CO's barrier to burning among O on Rh (with 0.44 of a layer, against the measured 0.5), and the mean absolute error was 0.18 eV (20% of the mean size) in rev-vdW-DF2, 0.33 (37%) in r²SCAN+rVV10, 0.18 (21%) in optB88-vdW and 0.27 (30%) in RPBE. These are too few for a pass."], "members": [{"member": "none", "rev-vdW-DF2": -3.02, "r²SCAN+rVV10": -3.97, "optB88-vdW": -3.1, "RPBE": 0.56}, {"member": "hfac*, 1 in the cell, or 0.6 a nm² (hfac is hexafluoroacetylacetonate, C5HO2F6)", "note": "Its own record lists doubts.", "rev-vdW-DF2": -3.02, "r²SCAN+rVV10": -4.02, "optB88-vdW": -3.29, "RPBE": 0.99}, {"member": "CO*, 6 in the cell, or 3.8 a nm²", "note": "Its own record lists doubts.", "rev-vdW-DF2": -2.7, "r²SCAN+rVV10": -3.72, "optB88-vdW": -2.91, "RPBE": 1.71}, {"member": "NH*, 6 in the cell, or 3.8 a nm²", "note": "Its own record lists doubts.", "rev-vdW-DF2": -2.76, "r²SCAN+rVV10": -3.68, "optB88-vdW": -2.9, "RPBE": 1.02}, {"member": "H*, 8 in the cell, or 5.0 a nm²", "note": "Its own record lists doubts.", "rev-vdW-DF2": -2.85, "r²SCAN+rVV10": -3.78, "optB88-vdW": -2.96, "RPBE": 0.85}, {"member": "O*, 8 in the cell, or 5.0 a nm²", "note": "Its own record lists doubts.", "rev-vdW-DF2": -2.13, "r²SCAN+rVV10": -3.05, "optB88-vdW": -2.22, "RPBE": 1.8}, {"member": "Si*, 20 in the cell, or 12.6 a nm²", "note": "Its own record lists doubts. ", "rev-vdW-DF2": -0.91, "r²SCAN+rVV10": -1.63, "optB88-vdW": -0.99, "RPBE": 3.07}, {"member": "Al*, 21 in the cell, or 13.2 a nm²", "note": "Its own record lists doubts.", "rev-vdW-DF2": -2.42, "r²SCAN+rVV10": -3.09, "optB88-vdW": -2.77, "RPBE": 0.49}, {"member": "Zn*, 25 in the cell, or 15.7 a nm²", "rev-vdW-DF2": 1.32, "r²SCAN+rVV10": 1.0, "optB88-vdW": 0.95, "RPBE": 3.11}, {"member": "B*, 38 in the cell, or 23.9 a nm²", "note": "Its own record lists doubts.", "rev-vdW-DF2": 0.33, "r²SCAN+rVV10": 0.17, "optB88-vdW": 0.04, "RPBE": 2.58}], "agreement": {"margin": 0.05, "all methods but RPBE": {"on_each_member's_sign": {"agree": 9, "disagree": 0, "too_close_to_tell": 1}, "on_each_pair's_order": {"agree": 41, "disagree": 0, "too_close_to_tell": 4}}, "all methods": {"on_each_member's_sign": {"agree": 1, "disagree": 8, "too_close_to_tell": 1}, "on_each_pair's_order": {"agree": 32, "disagree": 8, "too_close_to_tell": 5}}, "r²SCAN+rVV10 against rev-vdW-DF2": {"on_each_member's_sign": {"agree": 10, "disagree": 0}, "on_each_pair's_order": {"agree": 42, "disagree": 0, "too_close_to_tell": 3}, "mean_difference": -0.761, "mean_absolute_difference_as_percent_of_the_mean_size": 35.5, "mean_absolute_difference_in_changes_between_members_as_percent_of_their_mean_size": 19.5}, "optB88-vdW against rev-vdW-DF2": {"on_each_member's_sign": {"agree": 9, "disagree": 0, "too_close_to_tell": 1}, "on_each_pair's_order": {"agree": 42, "disagree": 0, "too_close_to_tell": 3}, "mean_difference": -0.199, "mean_absolute_difference_as_percent_of_the_mean_size": 9.3, "mean_absolute_difference_in_changes_between_members_as_percent_of_their_mean_size": 8.1}, "RPBE against rev-vdW-DF2": {"on_each_member's_sign": {"agree": 2, "disagree": 8}, "on_each_pair's_order": {"agree": 35, "disagree": 7, "too_close_to_tell": 3}, "mean_difference": 3.43, "mean_absolute_difference_as_percent_of_the_mean_size": 160.0, "mean_absolute_difference_in_changes_between_members_as_percent_of_their_mean_size": 57.0}}}]}